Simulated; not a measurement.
{"formula": "Ba4Hf3O10", "space_group": "I4/mmm", "property": "electric field gradients and quadrupole couplings", "method": {"name": "r²SCAN", "program": "dft", "known_error": "In our tests on 74 crystals, 83 quadrupole couplings of various elements lay typically 10% from the measured ones, and within 25% four times in five, though small ones can be far off."}, "notes": ["The gradients are for atoms at rest. Vzz is the tensor's principal value of largest size. A coupling is the size of eQVzz/h, for the isotope's tabulated quadrupole moment Q (Stone, IAEA, INDC(NDS)-0833, 2021). A site's number counts its element's sites in the structure's order.", "Spin–orbit coupling is left out, which can move the gradients at and beside Hf. In our tests it moved some heavy elements' by next to nothing, and Bi's in Bi₂Se₃ by over half.", "The remaining notes are on the crystal's structure and ground state.", "The gap in r²SCAN is typically 20 to 30% too narrow, by our tests."], "caution": "Some of these results are doubtful; see the notes after them.", "values": {"sites": {"Ba1": {"Vzz_1e21_V_per_m2": -7.34, "asymmetry": 0.0, "isotope": "137Ba", "quadrupole_coupling_size_MHz": 41.9, "highest_NQR_line_MHz": 20.9}, "Ba2": {"Vzz_1e21_V_per_m2": 0.98, "asymmetry": 0.0, "isotope": "137Ba", "quadrupole_coupling_size_MHz": 5.61, "highest_NQR_line_MHz": 2.81}, "Hf1": {"Vzz_1e21_V_per_m2": -0.8, "asymmetry": 0.0, "isotope": "177Hf", "quadrupole_coupling_size_MHz": 64.8, "highest_NQR_line_MHz": 13.9}, "Hf2": {"Vzz_1e21_V_per_m2": -2.72, "asymmetry": 0.0, "isotope": "177Hf", "quadrupole_coupling_size_MHz": 222, "highest_NQR_line_MHz": 47.5}, "O1": {"Vzz_1e21_V_per_m2": 0.22, "asymmetry": 0.97, "Vzz_axis": "at right angles to c", "isotope": "17O", "quadrupole_coupling_size_MHz": 0.133, "highest_NQR_line_MHz": 0.035}, "O2": {"Vzz_1e21_V_per_m2": -0.21, "asymmetry": 0.0, "Vzz_axis": "along c (towards a neighbouring Hf)", "isotope": "17O", "quadrupole_coupling_size_MHz": 0.127, "highest_NQR_line_MHz": 0.038}, "O3": {"Vzz_1e21_V_per_m2": -1.92, "asymmetry": 0.0, "Vzz_axis": "along c (towards a neighbouring Hf)", "isotope": "17O", "quadrupole_coupling_size_MHz": 1.19, "highest_NQR_line_MHz": 0.356}, "O4": {"Vzz_1e21_V_per_m2": 0.35, "asymmetry": 0.2, "Vzz_axis": "at right angles to c", "isotope": "17O", "quadrupole_coupling_size_MHz": 0.215, "highest_NQR_line_MHz": 0.064}}}, "structure": {"cell": {"a": 4.175, "c": 30.162}, "sites": [["Ba", "4e", 0, 0, 0.2963], ["Ba", "4e", 0, 0, 0.4313], ["Hf", "2a", 0, 0, 0], ["Hf", "4e", 0, 0, 0.1394], ["O", "4c", 0, 0.5, 0], ["O", "4e", 0, 0, 0.0693], ["O", "4e", 0, 0, 0.2082], ["O", "8g", 0, 0.5, 0.1386]], "relaxed_in": "r²SCAN", "starting_structure": "a calculated one from the Alexandria database"}, "ground_state": {"method": "r²SCAN", "program": "dft", "energy_above_hull_meV_per_atom": 0, "magnetic_order": "none"}, "notes_on_the_results": {"notes": ["By Löwdin's projections, O1's p orbital along the axis of Vzz holds 1.67 electrons, and the two across it 1.67 each on average; O3's p orbital along the axis of Vzz holds 1.68 electrons, and the two across it 1.66 each on average; O4's p orbital along the axis of Vzz holds 1.67 electrons, and the two across it 1.67 each on average. These counts move charge from anions to cations, so they compare only between sites with like neighbours, and to about 0.03 electron. So small an imbalance says little about the gradient.", "Where the asymmetry is near 1, Vzz's sign and axis say little."]}, "run_times": {"this_property": ["r²SCAN single point with electric field gradients (17 atoms, 243 k-points): 23 s on 4 vCPUs (Intel Xeon).", "r²SCAN single point (17 atoms, 243 k-points): 44 s on 4 vCPUs (Intel Xeon).", "Together these used 4.5 vCPU-minutes."]}}